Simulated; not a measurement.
{"formula": "Sn3N4", "space_group": "Fd-3m", "property": "relaxed structure and ground state", "method": {"name": "vdW-DF2", "program": "VASP 6.6.1", "in_general": "The crystal is relaxed with density functional theory in VASP, a plane-wave PAW code, using vdW-DF2, a nonlocal van der Waals functional, with spin. DFT starts from a learned potential's guess (PET-MAD or PET-OMat) where that lies near the starting structure, and from the starting structure too where the guess goes far. A few collinear magnetic orders are tried wherever a moment survives, and the relaxation keeps the starting symmetry unless such an order lowers it. All this is at 0 K, for perfectly ordered crystals, without zero-point energy, spin–orbit coupling or a Hubbard U. VASP gives the energies, forces and stresses, and our own optimiser moves the atoms and the cell, with the stress corrected for the finite cutoff."}, "values": {"volume_Å3_per_atom": 14.58, "density_g_per_cm3": 6.7, "formation_energy_eV_per_atom": 0.381, "band_gap_eV": 0.0, "magnetic_order": "none"}, "structure": {"origin_choice": 2, "cell": {"a": 9.347}, "sites": [["Sn", "8a", 0.125, 0.125, 0.125], ["Sn", "16d", 0.5, 0.5, 0.5], ["N", "32e", 0.2596, 0.2596, 0.2596]], "relaxed_in": "vdW-DF2", "starting_structure": "a calculated one from the Materials Project", "before_relaxation": {"space_group": "Fd-3m", "origin_choice": 2, "cell": {"a": 9.048}, "sites": [["Sn", "8a", 0.125, 0.125, 0.125], ["Sn", "16d", 0.5, 0.5, 0.5], ["N", "32e", 0.259, 0.259, 0.259]]}}, "notes_on_the_results": {"notes": ["Relaxed Sn₃N₄: space group Fd-3m, 14 atoms in the primitive cell, 14.58 Å³ per atom, 6.70 g/cm³", "Neighbours: Sn1 has 4 N at 2.18 Å [SnN₄ tetrahedron]. Sn2 has 6 N at 2.25 Å [SnN₆ octahedron, angles 85 to 95°]. N has 4 Sn (1 at 2.18 and 3 at 2.25 Å). The shortest Sn–Sn distance is 3.30 Å.", "Formation energy: 0.381 eV per atom, from grey Sn (space group Fd-3m) and N₂ molecules.", "Magnetism: no moments survive from a start with parallel spins.", "Band gap (vdW-DF2): none, or under 0.05 eV, as the valence and conduction bands touch or nearly do. The density of states at the Fermi level, averaged over about 0.1 eV, is 0.02 per eV per atom."]}, "run_times": {"this_calculation": ["VASP, vdW-DF2 single point, 2 runs (14 atoms): 45 s (6×6×6 k-mesh) and 92 s (3×3×3 k-mesh, spin-polarised, light settings) on 16 vCPUs.", "The learned potential PET-OMat, finite-difference Hessian to precondition DFT's relaxation (14 atoms): 8 s on 4 vCPUs (Intel Xeon).", "VASP, vdW-DF2 relaxation (14 atoms, 5×5×5 k-mesh, 3 steps): 70 s on 16 vCPUs (AMD EPYC).", "VASP, vdW-DF2 single point with band energies (14 atoms, 6×6×6 k-mesh, bands at 109 k-points): 2.3 min on 16 vCPUs (AMD EPYC).", "Together these used 92 vCPU-minutes."]}}